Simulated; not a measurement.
{"step": "(CH3)2NNH2* → CH3N(CH2)NH2* + H*", "covered_by": "F*, 12 in the cell, or 11.8 a nm²", "face": "Ru(0001)", "about": "Part of a network of reactions for the thermal atomic layer deposition of Ru on itself. The slab was cut from the crystal at rev-vdW-DF2's lattice (a = 2.711, c = 4.276 Å), and is 6.4 Å thick, with its lowest 50% of atoms held. In rev-vdW-DF2's tests of this slab with Cl, CO and an adatom, a finer k-mesh than the energies' moved an energy of adsorption by up to 0.01 eV (0.5%), a wider cell (where the site was the same) by 0.01 eV (0.6%), and more held layers by 0.07 eV (3.3%), where the percentages are of those energies' mean size.", "method": "Plane-wave PAW DFT in our DFT code. rev-vdW-DF2 made the structures and vibrations, from starts that learned potentials proposed, and r²SCAN+rVV10, optB88-vdW and RPBE are single points on those structures. optB88-vdW is close kin to rev-vdW-DF2, so their agreement shows little. RPBE has no dispersion, so it binds large fragments too weakly, to the slab and to each other. A star marks what is adsorbed. Energies are electronic, with no zero-point energy unless they say so. PET-MAD ran with D3 dispersion. The slab is Ru64, with its lowest 32 atoms held, in a cell of 1.02 nm² by 25 Å, with a dipole correction. Its k-mesh is 2×2 shifted for structures and 3×3 shifted for energies, which are extrapolated from a Gaussian smearing of 0.2 eV. Each energy had a search for lower electronic states. rev-vdW-DF2's also tested for a magnet, and the other methods have spin only where it found one. In a bond or a structure the slab's atoms are marked (s) and the layer's (l), and z is from the slab's highest atom under the layer alone. Atoms count as bonded within 1.22 times the sum of their covalent radii plus 0.1 Å, and hollows of different stacking aren't told apart. Wavenumbers are with the slab held still, so by the reduced mass the stretch of a bond to one of its atoms is too low, by up to about half where that atom is much the lighter. The layer is held still too, so the stretch of a heavy atom's bond to one of its light atoms can be several times too low. The layer's copies are spectators, and whatever the equation names is added to them. Every structure has that same count, which stay whole on the slab but are arranged anew, and its energy is taken against the layer alone, as its own search arranged it, which needn't be the lowest way. What is added can squeeze the spectators into the rest of a small cell, which can cost more than on a wide face at this coverage. Only a metal atom that is added, bare or in a complex, may bond to spectators, and not if one of its ligands is their like. Any other bond to one counts as another species, and so as another step. Whether such a layer would form, or last at a process's temperature, isn't tested here. Each reactant and product is at its lowest found, in a cell of its own with the whole layer.", "the_layer_alone_in_rev-vdW-DF2": {"copies_by_their_bonds": {"F to 3 Ru": 8, "F to 1 Ru": 4}}, "search": "The learned potential PET-MAD began 18 scans and 40 guesses with the bonds half made, tried tops in 64 further arrangements of the spectators, and refined the lowest. DFT tried 3 of its lowest paths, and a lower one may exist. Moves between sites, of the spectators too, are taken to be faster than the step.", "known_errors": ["Against 15 barriers of small molecules on Ru, Rh, Ir and NiAl, derived from measurements (three are those of functionals that match molecular beams, one of them RPBE), the mean absolute error was 0.41 eV (46% of the mean size) in rev-vdW-DF2, 0.50 (55%) in r²SCAN+rVV10, 0.35 (39%) in optB88-vdW and 0.16 (18%) in RPBE. On average rev-vdW-DF2 put the 7 from the gas 0.56 eV (77%) too low, the 5 splittings on the surface 0.29 eV (31%) too low and the 3 recombinations 0.28 eV (22%) too high. In rev-vdW-DF2, 29 differences between them of over 0.2 eV (0.87 on average) were 58% off, and 86% had the right sign. So rev-vdW-DF2 missed our pass mark (0.2 eV and 25%, with differences under 50% off and 85% right in sign). RPBE met it. Trends between faces are barely tested. No measured case had a halogen, a precursor or a large ligand, or was on Mo or a silicide.", "That check is of clean faces. Among spectators only two values were checked, water's binding among O on Ru and CO's barrier to burning among O on Rh (with 0.44 of a layer, against the measured 0.5), and the mean absolute error was 0.18 eV (20% of the mean size) in rev-vdW-DF2, 0.33 (37%) in r²SCAN+rVV10, 0.18 (21%) in optB88-vdW and 0.27 (30%) in RPBE. These are too few for a pass.", "A lower arrangement may exist. A fragment that is no step's reactant has seldom had such a start.", "Of 161 random states and tops on covered faces, a search twice as long from another seed found one lower by over 0.1 eV for 29 (18%), by 1.12 eV at most, and only a higher one for 25. It found one for 1 of the 2 that had none.", "In 14 random cases with no spin in the narrower cells, VASP's r²SCAN+rVV10 gave the saddles' heights over their two ends within 0.008 eV of this program's on average (1.0% of their mean size), and 0.04 eV at worst."], "outcome": "The top is a saddle that was converged on DFT's forces, with a negative curvature along its mode. DFT relaxations from its two sides gave the structures before and after it. Those could stop at 0.05 eV/Å, so either may be a shelf and no true minimum.", "top_above_the_reactants_eV": {"covered": {"rev-vdW-DF2": 0.84, "r²SCAN+rVV10": 0.68, "optB88-vdW": 1.03, "RPBE": 1.72, "range": "1.04 eV, 97% of their mean size (0.35 eV without RPBE)"}, "clean": {"rev-vdW-DF2": 0.55, "r²SCAN+rVV10": 0.54, "optB88-vdW": 0.66, "RPBE": 0.7}}, "top_above_the_free_molecule_eV": {"covered": {"rev-vdW-DF2": -1.37, "r²SCAN+rVV10": -1.61, "optB88-vdW": -1.29, "RPBE": 0.7, "range": "2.31 eV, 186% of their mean size (0.32 eV without RPBE)", "signs": "differ, but only by RPBE's"}, "clean": {"rev-vdW-DF2": -1.26, "r²SCAN+rVV10": -1.52, "optB88-vdW": -1.15, "RPBE": 0.21}}, "rise_of_the_top_from_the_clean_face_eV": {"rev-vdW-DF2": -0.11, "r²SCAN+rVV10": -0.09, "optB88-vdW": -0.14, "RPBE": 0.49, "range": "0.63 eV, 304% of their mean size (0.05 eV without RPBE)", "signs": "differ, but only by RPBE's"}, "rates": {"about": "By transition-state theory, at kT/h over the highest in free energy of the top and the two sides, with no tunnelling, diffusion or count of equivalent paths. Where two fragments meet, a constant is per site, and is to be multiplied by both coverages. The adsorbate's atoms vibrate harmonically on a rigid slab, with imaginary modes and those under 50 cm⁻¹ raised to that, which understates the entropy of what is loosely bound. They leave out the layer's own vibrations and the entropy of its arrangements. The products apart have no energy here, so no rise to them is counted.", "°C": [200, 300, 400], "forward": {"rev-vdW-DF2_zero_point_change_to_the_top_eV": -0.11, "rev-vdW-DF2_prefactor_over_the_top_at_300_°C_per_s": "4.4e+11", "log10_rate_constant_per_s": {"rev-vdW-DF2": [3.9, 5.3, 6.2], "r²SCAN+rVV10": [5.6, 6.6, 7.4], "optB88-vdW": [1.8, 3.6, 4.8], "RPBE": [-5.5, -2.5, -0.4], "range": [11.1, 9.1, 7.8], "range_without_RPBE": [3.8, 3.0, 2.6]}}, "from_the_gas": {"about": "Of an ideal gas that is trapped at every collision, and then either leaves or takes this step, on 15 sites a nm². It assumes a free way to where the path begins, which may be a ready hole in the layer, so the real chance may be orders of magnitude lower.", "collisions_per_site_and_s_at_10_Pa": [10000.0, 9500.0, 8700.0], "log10_chance_per_collision_if_the_way_in_is_free": {"rev-vdW-DF2": [0.0, 0.0, 0.0], "r²SCAN+rVV10": [0.0, 0.0, 0.0], "optB88-vdW": [0.0, 0.0, 0.0], "RPBE": [-13.5, -12.1, -11.2], "range": [13.5, 12.1, 11.2], "range_without_RPBE": [0.0, 0.0, 0.0]}}}, "in_rev-vdW-DF2": {"apart": {"(CH3)2NNH2*": "N to 1 Ru", "H*": "H to 3 Ru"}, "along_the_path": {"before": {"eV_against_the_top_on_the_structures_mesh": -0.54, "parting_C6–H9_Å": 1.13, "bonded": "H to 1 Ru; N to 1 Ru"}, "top": {"eV_against_the_top_on_the_structures_mesh": 0.0, "parting_C6–H9_Å": 1.55, "bonded": "N to 1 Ru (×2); C to 1 Ru; H to 1 Ru"}, "after": {"eV_against_the_top_on_the_structures_mesh": -0.3, "parting_C6–H9_Å": 2.25, "bonded": "N to 1 Ru (×2); C to 1 Ru; H to 3 Ru"}}, "at_the_top": {"bonds_to_the_slab_Å": {"N5–Ru(s)": [2.41], "C6–Ru(s)": [2.24], "H9–Ru(s)": [1.64], "N10–Ru(s)": [2.1]}, "own_bonds_Å": {"C1–N5": 1.49, "N5–C6": 1.48, "N5–N10": 1.46}, "bader_charge_e": 0.45, "bader_charges_e": {"C1": 0.26, "N5": -0.62, "C6": 0.12, "N10": -0.71}, "work_function_eV": {"the_layer_alone": 7.5, "with_it": 6.17}, "wavenumbers_cm-1": "812i 155 170 216 248 264 313 346 387 484 567 624 757 790 842 935 981 1103 1118 1157 1213 1239 1299 1385 1404 1425 1443 1483 1932 2923 2938 3058 3069 3097 3124 3218", "to_the_nearest_spectators_Å": ["H12–F(l) 1.79", "H11–F(l) 1.89", "H12–F(l) 2.23"], "structure_Å": "C1 0.00 0.00 3.40; H2 -0.86 -0.66 3.49; H3 0.04 0.70 4.25; H4 0.91 -0.60 3.33; N5 -0.15 0.78 2.14; C6 -1.41 1.57 2.16; H7 -2.23 0.91 2.46; H8 -1.31 2.40 2.89; H9 -2.10 2.68 1.33; N10 0.95 1.72 1.97; H11 0.76 2.65 2.41; H12 1.82 1.28 2.32; Ru(s) -0.20 -0.30 -0.01; Ru(s) -1.55 1.95 -0.04; Ru(s) 1.13 1.94 -0.11; F(l) 2.45 -0.33 1.86; F(l) -0.17 4.21 1.89; F(l) 3.92 1.86 1.87"}}, "doubts": ["The barrier to getting through the layer from the gas has no estimate here, and may be what limits this step."], "run_times": ["a search for a fragment's layers with the learned potential PET-MAD (88 atoms): 1,569 s on 16 vCPUs (AMD EPYC).", "anneals by molecular dynamics, and relaxations with a learned potential, and not DFT (76 atoms): 120 s on one shared H100.", "relaxations with a learned potential, and not DFT (76 atoms): 2 s on one shared H100.", "rev-vdW-DF2 relaxation of a slab in our DFT code, 5 runs (76 atoms): 44 to 239 s each on 16 vCPUs (AMD EPYC, Intel Xeon).", "rev-vdW-DF2 single point on a slab in our DFT code, with a search for lower electronic states, 4 runs (76 to 88 atoms): 115 to 426 s each on 16 vCPUs (AMD EPYC, Intel Xeon).", "a search for a fragment's poses with the learned potential PET-MAD (76 atoms): 376 s on 16 vCPUs (AMD EPYC).", "a search for a step's saddles with the learned potential PET-MAD, 2 runs (76 to 88 atoms): 800 to 1,110 s each on 16 vCPUs (AMD EPYC, Intel Xeon).", "a search for a fragment's poses among spectators with the learned potential PET-MAD (88 atoms): 499 s on 16 vCPUs (Intel Xeon).", "rev-vdW-DF2 search for a saddle and its ends in our DFT code, with the learned potential PET-MAD choosing the steps (88 atoms): 687 s on 16 vCPUs (AMD EPYC).", "r²SCAN+rVV10 single point on a slab in our DFT code, with a search for lower electronic states, 2 runs (76 to 88 atoms): 130 to 502 s each on 16 vCPUs (AMD EPYC, Intel Xeon).", "optB88-vdW single point on a slab in our DFT code, with a search for lower electronic states, 2 runs (76 to 88 atoms): 162 to 324 s each on 16 vCPUs (Intel Xeon).", "RPBE single point on a slab in our DFT code, with a search for lower electronic states, 2 runs (76 to 88 atoms): 51 to 86 s each on 16 vCPUs (AMD EPYC, Intel Xeon).", "rev-vdW-DF2 force constants of an adsorbate by finite differences in our DFT code, 2 runs (88 atoms): 528 to 956 s each on 16 vCPUs (AMD EPYC, Intel Xeon)."]}